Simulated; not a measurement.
{"formula": "MnF2", "space_group": "P4_2/mnm", "property": "relaxed structure and ground state", "method": {"name": "r²SCAN0", "program": "dft", "in_general": "The crystal is relaxed with density functional theory in a plane-wave PAW code, using r²SCAN0, a hybrid of r²SCAN with a quarter of exact exchange, with spin. DFT starts from a learned potential's guess (PET-MAD or PET-OMat) where that lies near the starting structure, and from the starting structure too where the guess goes far. A few collinear magnetic orders are tried wherever a moment survives, and the relaxation keeps the starting symmetry unless such an order lowers it. All this is at 0 K, for perfectly ordered crystals, without zero-point energy, spin–orbit coupling, a Hubbard U or long-range dispersion forces. Here r²SCAN relaxes each crystal first and searches its magnetic orders. r²SCAN0 then relaxes it again on a coarser k-mesh, and its energy is corrected to the usual mesh by the change that r²SCAN shows between the two. In HSE06, where we tested it, that leaves an error of about 2 meV per atom in an insulator, and up to 20 in a metal. Where both functionals give a crystal no moments and a gap of over 0.15 eV, and r²SCAN shows that the coarser mesh displaces its structure, that is corrected in the same way."}, "values": {"volume_Å3_per_atom": 12.92, "density_g_per_cm3": 3.98, "formation_energy_eV_per_atom": -3.185, "band_gap_eV": 6.08, "least_direct_gap_eV": 6.11, "magnetic_order": "antiferromagnetic", "net_spin_moment_μB_per_formula_unit": 0.0, "largest_atomic_spin_moment_μB": 4.28}, "structure": {"cell": {"a": 4.854, "c": 3.291}, "sites": [["Mn", "2a", 0, 0, 0], ["F", "4f", 0.3045, 0.3045, 0]], "relaxed_in": "r²SCAN0", "starting_structure": "a measured one from the Crystallography Open Database", "before_relaxation": {"space_group": "P4_2/mnm", "cell": {"a": 4.874, "c": 3.311}, "sites": [["Mn", "2a", 0, 0, 0], ["F", "4f", 0.3053, 0.3053, 0]]}}, "measured": ["Measured at an unlisted temperature: a = 4.874 Å and c = 3.311 Å (Baur and Khan, Acta Crystallographica B, 1971; COD 9007535). The relaxed volume is 1.4% smaller. In the measured cell, the relaxed fractional coordinates put every atom within 0.01 Å of its measured place."], "notes_on_the_results": {"notes": ["Relaxed MnF₂: space group P4_2/mnm, 6 atoms in the primitive cell, 12.92 Å³ per atom, 3.98 g/cm³", "Neighbours: Mn has 6 F (2 at 2.09 and 4 at 2.12 Å) [MnF₆ octahedron, angles 78 to 102°]. F has 3 Mn (1 at 2.09 and 2 at 2.12 Å). The shortest Mn–Mn distance is 3.29 Å.", "Formation energy: −3.185 eV per atom, from antiferromagnetic δ-Mn (space group Im-3m, not its usual form) and F₂ molecules.", "Magnetism: antiferromagnetic, with no net moment. Spins are parallel out to 3.29 Å, and opposed in all of the Mn–Mn pairs at 3.81 Å and in none at 4.85 Å. The spins form alternating (100) layers, 2.4 Å apart. The moments within atomic spheres, whose radii are about 0.4 of each atom's shortest bond and so grow with it, are Mn ±4.28 μB. r²SCAN searched the magnetic orders from nine collinear starts, and its best with opposed spins was then relaxed in r²SCAN0, as were parallel spins. In r²SCAN0 it lies 16.9 meV per Mn below them. In r²SCAN itself, the best order with opposed spins lies 32 meV per Mn below parallel spins.", "r²SCAN had relaxed the crystal to 13.00 Å³ per atom.", "Band gap (r²SCAN0): 6.08 eV, indirect, from X to Γ. The least direct gap is 6.11 eV, at Γ. On this structure r²SCAN's gap is 2.97 eV, and its least direct gap is 3.02 eV."]}, "run_times": {"this_calculation": ["r²SCAN single point, 17 runs (spin-polarised): from 3 s (6 atoms, 72 k-points, light settings) to 36 s (6 atoms, 448 k-points) on 4 vCPUs (Intel Xeon), summing to 3.7 min.", "r²SCAN relaxation (6 atoms, 175 k-points, spin-polarised, 5 steps): 17 s on 4 vCPUs (Intel Xeon).", "r²SCAN relaxation (6 atoms, 448 k-points, spin-polarised, 6 steps): 20 s on 16 vCPUs (Intel Xeon).", "r²SCAN0 single point, 4 runs (6 atoms, 64 k-points, spin-polarised): 15 to 22 s each on 16 vCPUs (Intel Xeon), summing to 73 s.", "PBEsol+U single point, 2 runs (6 atoms, 45 k-points, spin-polarised): 1 to 2 s each on 4 vCPUs (Intel Xeon).", "r²SCAN0 relaxation, 2 runs (6 atoms, 64 k-points, spin-polarised, 4 steps): 63 s to 5.0 min each on 16 vCPUs (Intel Xeon).", "r²SCAN single point with band energies, 2 runs (6 atoms, 504 k-points, spin-polarised): 26 s (bands at 141 k-points) and 27 s (bands at 29 k-points) on 4 vCPUs (Intel Xeon).", "r²SCAN0 single point with band energies (6 atoms, 108 k-points, bands at 3 k-points, spin-polarised): 28 s on 16 vCPUs (Intel Xeon).", "Together these used 2.5 vCPU-hours."]}}